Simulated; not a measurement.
{"formula": "La4CAs", "space_group": "C2/c", "property": "magnetic moments under pressure", "method": {"name": "r²SCAN, from cells of slightly less and more volume with the shape and atoms relaxed, at 0 K", "program": "dft", "known_error": "In our tests of r²SCAN on three strongly magnetic metals, the net moment's fall with pressure was within 12% of the measured one in two of them, but three times too small in YFe₂, and in 29 crystals whose d ln m/d ln V was 1 or more, another meta-GGA found no magnetic order in half, and typically differed by a factor of two in the rest."}, "caution": "The crystal's structure or ground state is in some doubt; see the notes after the results.", "structure": {"cell": {"a": 8.527, "b": 14.848, "c": 6.655, "beta": 123.52}, "sites": [["La", "8f", 0.1342, 0.2004, 0.141], ["La", "8f", 0.2317, 0.0465, 0.7102], ["C", "4e", 0, 0.0709, 0.25], ["As", "4e", 0, 0.6159, 0.25]], "relaxed_in": "r²SCAN", "starting_structure": "a calculated one from the Alexandria database"}, "values": {"log_moment_slope_with_log_volume": null, "hydrostatic_bulk_modulus_GPa": null}, "ground_state": {"method": "r²SCAN", "program": "dft", "energy_above_hull_meV_per_atom": 89, "magnetic_order": "ferromagnetic", "kind_of_order_is_decided_in_this_method": false}, "notes_on_the_results": {"notes": ["Under pressure the cell has a strain that costs next to nothing, so no slope is given.", "The remaining notes are on the crystal's structure and ground state.", "The magnetic order is undecided, since a rougher run with opposed spins, which are slight within the atomic spheres, ended near or below parallel spins and wasn't followed up. DFT often gives a metal weak moments that the real one lacks, so this one's may not be real."]}, "run_times": {"this_property": ["r²SCAN relaxation in a fixed cell, 5 runs (12 atoms, 288 k-points, spin-polarised): from 5.5 min (6 steps) to 9.1 min (7 steps) on 16 vCPUs (Intel Xeon), summing to 35 min."]}}